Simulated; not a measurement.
{"formula": "CsRb2Hg2Br7", "space_group": "I4/mmm", "property": "refractive index and optical absorption", "method": {"name": "r²SCAN+rVV10 by independent particles, moved to HSE06's gap, without excitons, local fields, phonons or spin–orbit coupling", "program": "dft", "known_error": "In our tests on 54 crystals with direct gaps over 1.2 eV, it missed the refractive index measured below the gap by 3% on average, while Abbe numbers were about a quarter too high, and absorption near the edge was often only half the measured."}, "notes": ["If p, d or f levels of Hg form a band edge, spin–orbit coupling mixes them, which can shrink the spread between polarisations."], "caution": "Some of these results are doubtful; see the notes after them.", "structure": {"cell": {"a": 5.558, "c": 27.622}, "sites": [["Cs", "2a", 0, 0, 0], ["Rb", "4e", 0, 0, 0.1773], ["Hg", "4e", 0, 0, 0.3976], ["Br", "2b", 0, 0, 0.5], ["Br", "4e", 0, 0, 0.2995], ["Br", "8g", 0, 0.5, 0.0967]], "relaxed_in": "r²SCAN+rVV10", "starting_structure": "a calculated one from the Alexandria database"}, "values": {"refractive_index_at_long_wavelengths": 2.04, "electronic_permittivity": 4.14, "refractive_index_at_589_nm": 2.32, "refractive_index_at_589_nm_by_polarisation": {"across c": 2.28, "along c": 2.39}, "birefringence_at_long_wavelengths": 0.015, "birefringence_at_589_nm": 0.115, "abbe_number": null, "onset_of_direct_absorption_at_1_per_μm_eV": 1.9, "onset_above_band_gap_eV": 1.12, "onset_of_direct_absorption_at_10_per_μm_eV": 3.59, "direct_absorption_at_589_nm_per_μm": 7.3, "efficiency_of_an_ideal_solar_cell_0.5_μm_thick_by_direct_absorption_percent": 7.3}, "ground_state": {"method": "r²SCAN+rVV10", "program": "dft", "energy_above_hull_meV_per_atom": 24, "magnetic_order": "none"}, "notes_on_the_results": {"notes": ["Every transition is moved up by 0.57 eV, which makes the least direct gap 1.88 eV, as in HSE06. The band gap in HSE06 is 0.78 eV, and without phonons nothing is absorbed between the two.", "The transition across r²SCAN+rVV10's least direct gap, at Γ, is allowed: its Kane energy 2|p|²/m is 1.24 eV, as a mean over polarisations (1.9 across c and 0.00 along c). That is summed over the 2 transitions within about 0.03 eV of the lowest. Another strong transition lies only 0.11 eV higher, and isn't counted.", "Some polarisation reaches 1 per μm at 1.89 eV, and at 1.98 eV all of them do, a spread of 0.09 eV. By axis, it is first reached at 1.89 eV across c and 1.98 eV along c.", "Up to 9 eV, the mean ε₂, smoothed by 0.1 eV, has peaks of 1.6 at 2.3 eV, 3.8 at 3.9 eV, 2.2 at 6.5 eV and 3.5 at 8.0 eV.", "Light of 589 nm lies above the direct gap, so the index there is the real part of a complex one, which we haven't tested and which can change fast with the wavelength. The mean index doesn't rise from 656 nm to 486, where it is 2.36 and 2.10, so it has no Abbe number.", "Sunlight (AM1.5G) offers 55.6 mA/cm² above the band gap of 0.78 eV, of which a film 500 nm thick on a mirror, with no reflection at its front, absorbs 16.9 by direct transitions. With only the radiative loss of a perfect absorber with that gap, a film's efficiency would be 7.3%. With so indirect a gap a real film also absorbs with a phonon's help, as silicon does, and could be far more efficient.", "Spin–orbit coupling, which is left out, narrows the least direct gap by 0.18 eV, and may move the onsets by as much. The absorption at 589 nm could then be much stronger.", "The onsets share the error of HSE06's gap. In our tests on 27 semiconductors to which it gave under 1 eV, HSE06 missed the measured gap by 0.2 eV on average.", "The remaining notes are on the crystal's structure and ground state.", "In r²SCAN+rVV10, a gap as narrow as this crystal's is often half the real one, or less."]}, "run_times": {"this_property": ["HSE06 single point with band energies (12 atoms, 49 k-points, bands at 5 k-points): 35 s on 16 vCPUs (Intel Xeon).", "r²SCAN+rVV10 single point with independent-particle optics (12 atoms, 100 k-points, 50-point k-mesh for the optics, 131 bands, k·p interpolation between the k-points): 2.4 min on 4 vCPUs (Intel Xeon).", "r²SCAN+rVV10 single point with independent-particle optics (12 atoms, 100 k-points, 1 k-point for the optics, 21 empty bands): 68 s on 4 vCPUs (Intel Xeon).", "Together these used 24 vCPU-minutes."]}}